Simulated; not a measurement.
{"formula": "Hf2Ag", "space_group": "I4/mmm", "property": "surface energy and work function", "of": {"face": "(0 0 1)", "terminations": ["Ag, with Hf at 1.97 Å beneath it as cut", "Hf, with Hf at 2.04 Å beneath it as cut"]}, "method": {"name": "r²SCAN on a slab", "program": "dft", "known_error": "In our r²SCAN tests, work functions were 0.2 eV too low on average and up to 0.7 (37 faces of 16 crystals), and five elements' mean surface energies within 21% of measurement; compounds' are untested."}, "notes": ["The surface stress is rough: in our test on one face of a metal, it went from 0.8 to 1.9 N/m with the mesh and the thickness.", "The cut breaks 38.9 Hf–Ag (3.00 Å) bonds per nm², for the two new faces together.", "The slab's two sides differ, so its energy and stress are their means, and any pair of numbers is in the order of the terminations.", "The slab is bare and stoichiometric. A learned potential (PET-OMat) chose its cut and starting positions, from which r²SCAN relaxed it, with its middle held. A reconstruction may have been missed, and no other thickness was tried.", "The values leave out spin–orbit coupling."], "structure": {"cell": {"a": 3.206, "c": 11.943}, "sites": [["Hf", "4e", 0, 0, 0.3353], ["Ag", "2a", 0, 0, 0]], "relaxed_in": "r²SCAN", "starting_structure": "a calculated one from the Materials Project", "slab": {"atoms": 9, "thickness_A": 17.9, "surface_cell": {"a": 3.21, "b": 3.21, "gamma": 90.0}}}, "values": {"mean_surface_energy_J_per_m2": 1.5, "work_function_eV": [3.83, 3.93], "mean_tensile_surface_stress_averaged_over_directions_N_per_m": 1.7, "outer_atoms_move_out_from_slab_middle_A": [{"Ag": -0.06}, {"Hf": -0.07}]}, "ground_state": {"method": "r²SCAN", "program": "dft", "energy_above_hull_meV_per_atom": 0, "magnetic_order": "none"}, "notes_on_the_results": {"notes": ["Another cut of this face gives 1.46 J/m²."]}, "run_times": {"this_property": ["The learned potential PET-OMat, first guess at the structure, which DFT may not use (3 atoms): 11 s on 4 vCPUs (AMD EPYC).", "The learned potential PET-OMat, screening and relaxations of candidate slabs, 3 runs (at most 112 atoms): from 36 s (1 face) to 60 s (13 faces) on 16 vCPUs, summing to 2.5 min.", "r²SCAN relaxation in a fixed cell, 5 runs (cell with vacuum): from 16 s (9 atoms, 144 k-points, 4 steps) to 83 s (30 atoms, 36 k-points, 6 steps) on 16 vCPUs (AMD EPYC), summing to 4.2 min.", "r²SCAN single point, 5 runs: from 31 s (3 atoms, 3,179 k-points) to 63 s (6 atoms, 1,785 k-points) on 4 vCPUs (AMD EPYC), summing to 4.0 min.", "r²SCAN single point, 5 runs: from 33 s (6 atoms, 1,683 k-points) to 93 s (15 atoms, 153 k-points, cell with vacuum) on 16 vCPUs (AMD EPYC), summing to 4.9 min.", "Together these used 3.3 vCPU-hours.", "These runs were for 5 cuts of its faces together."]}}